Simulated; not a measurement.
{"formula": "Sr3MgO", "space_group": "Pm-3m", "property": "relaxed structure and formation energy", "method": {"name": "r²SCAN+rVV10", "program": "dft", "known_error": "On compounds with a large volume per atom in our tests, it missed measured formation enthalpies by 0.06 eV per atom and volumes by 1.7% on average. Its competing phases and elements may have used one too. Put on one zero, their energies agreed within 0.13 meV per atom in nine of ten, but about one magnetic run in fifty ended in another state."}, "notes": ["A learned potential took the relaxation's first steps, and DFT finished it. No distortion of lower symmetry was looked for, except any that an order of spins or orbitals brings, so the crystal may be unstable against one.", "The hull is built from a list of measured and predicted phases of these elements, in the same method. Most of those were relaxed by a learned potential and then loosely by DFT, which in a few left the potential's cell as it was.", "The states at the Fermi level are averaged over about 0.1 eV.", "Our list of phases has no other structure of this formula, so none was compared."], "caution": "Some of these results are doubtful; see the notes after them.", "structure": {"cell": {"a": 5.282}, "sites": [["Sr", "3c", 0, 0.5, 0.5], ["Mg", "1a", 0, 0, 0], ["O", "1b", 0.5, 0.5, 0.5]], "relaxed_in": "r²SCAN+rVV10", "before_relaxation": {"source": "a calculated one from the Alexandria database", "space_group": "Pm-3m", "cell": {"a": 5.324}, "sites": [["Sr", "3c", 0, 0.5, 0.5], ["Mg", "1a", 0, 0, 0], ["O", "1b", 0.5, 0.5, 0.5]]}}, "values": {"formation_energy_eV_per_atom": -1.184, "energy_above_hull_meV_per_atom": 68, "cohesive_energy_eV_per_atom": 3.28, "band_gap_eV": 0.0, "states_at_fermi_level_per_eV_per_atom": 0.72, "unenhanced_sommerfeld_coefficient_mJ_per_K2_per_mol_of_atoms": 1.69, "density_g_per_cm3": 3.42, "volume_Å3_per_atom": 29.47, "magnetic_order": "ferromagnetic", "kind_of_order_is_decided_in_this_method": false, "net_moment_μB_per_formula_unit": 0.34, "dimensions_of_bonding": 3, "is_polar": false, "nearest_neighbours_Å": {"Sr–O": 2.64, "Sr–Mg": 3.74}, "neighbours": {"Sr": "2 O at 2.64 Å (180° apart), 8 Sr at 3.74 Å and 4 Mg at 3.74 Å", "Mg": "12 Sr at 3.74 Å [cuboctahedron]", "O": "6 Sr at 2.64 Å [OSr₆ octahedron]"}, "lowest_mixture_of_other_formulas": [{"formula": "SrO", "space_group": "Fm-3m", "share_of_atoms": 0.4, "formation_energy_eV_per_atom": -3.043, "structure_is_from": "the Materials Project"}, {"formula": "SrMg2", "space_group": "P6_3/mmc", "share_of_atoms": 0.3, "formation_energy_eV_per_atom": -0.115, "structure_is_from": "the Materials Project"}, {"formula": "Sr", "share_of_atoms": 0.3}], "energy_above_that_mixture_meV_per_atom": 68}, "notes_on_the_results": {"notes": ["The formation energy is relative to fcc Sr (ferromagnetic in r²SCAN+rVV10, unlike the real metal; the moments lower it by about 8 meV per atom), hcp Mg and O₂ molecules.", "The magnetic order is undecided, since the lowest states are too close to rank with confidence. DFT often gives a metal weak moments that the real one lacks, so this one's may not be real."]}, "run_times": {"relaxation_and_ground_state": ["The learned potential PET-MAD, first guess at the structure, which DFT may not use (5 atoms): 13 s on 4 vCPUs (Intel Xeon).", "r²SCAN+rVV10 single point, 9 runs: from 6 s (5 atoms, 256 k-points, light settings) to 16 s (5 atoms, 686 k-points, spin-polarised) on 4 vCPUs (AMD EPYC), summing to 91 s.", "r²SCAN+rVV10 relaxation (5 atoms, 256 k-points, spin-polarised, 2 steps): 10 s on 4 vCPUs (AMD EPYC).", "r²SCAN+rVV10 single point with band energies (5 atoms, 686 k-points, bands at 68 k-points, spin-polarised): 11 s on 16 vCPUs (AMD EPYC).", "Together these used 11 vCPU-minutes."]}}